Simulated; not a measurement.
{"formula": "C2H3KN10O3", "space_group": "P2_1/c", "property": "band gap", "method": {"name": "HSE06, without phonons or spin–orbit coupling, but for the values that name the coupling", "program": "dft", "known_error": "In our tests on crystals other than halides to which it gave 4 to 6 eV, HSE06 missed 14 measured band gaps by 0.4 eV on average, nearly always too narrow, and 28 edges of absorption by as much, either way."}, "notes": ["HSE06's band edges were sought on its k-mesh, at points where the ground state's bands lie at or near their edges, and where its own levels pointed to a narrower gap. So a place that symmetry doesn't fix is usually taken from those bands, and is only rough.", "Coordinates of k are in the reciprocal axes of the conventional cell."], "structure": {"cell": {"a": 6.187, "b": 18.073, "c": 7.691, "beta": 97.17}, "sites": [["K", "4e", 0.1898, 0.0024, 0.2016], ["C", "4e", 0.1032, 0.1769, 0.4214], ["C", "4e", 0.3558, 0.2347, 0.7939], ["O", "4e", 0.0933, 0.6076, 0.459], ["O", "4e", 0.2778, 0.0522, 0.8688], ["O", "4e", 0.4969, 0.6055, 0.7857], ["N", "4e", 0.0321, 0.7238, 0.0154], ["N", "4e", 0.0628, 0.1057, 0.456], ["N", "4e", 0.105, 0.6076, 0.9551], ["N", "4e", 0.1573, 0.6773, 0.94], ["N", "4e", 0.2615, 0.1731, 0.8465], ["N", "4e", 0.2741, 0.1972, 0.3309], ["N", "4e", 0.3536, 0.1087, 0.8075], ["N", "4e", 0.3995, 0.1436, 0.27], ["N", "4e", 0.4527, 0.6773, 0.3006], ["N", "4e", 0.4714, 0.7486, 0.7904], ["H", "4e", 0.0162, 0.6465, 0.5129], ["H", "4e", 0.2125, 0.6319, 0.4105], ["H", "4e", 0.2875, 0.6968, 0.8736]], "relaxed_in": "r²SCAN+rVV10", "starting_structure": "a measured one from the Crystallography Open Database"}, "values": {"band_gap_eV": 4.31, "gap_type": "indirect", "valence_top_at": "zone-boundary point k = (0.5, 0, 0)", "conduction_bottom_at": "Γ", "least_direct_gap_eV": 4.38, "least_direct_gap_at": "near k = (0.39, 0, −0.11)", "band_gap_with_spin_orbit_eV": 4.31}, "ground_state": {"method": "r²SCAN+rVV10", "program": "dft", "energy_above_hull_meV_per_atom": 454, "band_gap_eV": 3.43, "magnetic_order": "none"}, "notes_on_the_results": {"notes": ["Spin–orbit coupling doesn't change the gap in r²SCAN on this structure, and so is taken not to change HSE06's."]}, "run_times": {"this_property": ["HSE06 single point with band energies (76 atoms, 9 k-points, bands at 8 k-points): 36 s on 32 vCPUs (AMD EPYC).", "r²SCAN single point, 2 runs (76 atoms): 10 s (12 k-points) and 30 s (42 k-points) on 16 vCPUs (AMD EPYC).", "r²SCAN single point with band energies, 2 runs (76 atoms, 12 k-points): 26 s (bands at 21 k-points) and 34 s (bands at 41 k-points) on 16 vCPUs (AMD EPYC).", "r²SCAN+SOC single point with band energies (76 atoms, 12 k-points, with a search for the band edges over many further k-points): 45 s on 16 vCPUs (AMD EPYC).", "Together these used 58 vCPU-minutes.", "Of these, the runs added for a study of the band edges with spin–orbit coupling (methods run: r²SCAN, r²SCAN+SOC) used 39 vCPU-minutes.", "A calculation may also rest on runs that weren't added for it."]}}